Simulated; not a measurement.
{"formula": "Hf2ReRh", "space_group": "Fm-3m", "property": "relaxed structure and formation energy", "method": {"name": "r²SCAN", "program": "our DFT code", "known_error": "On alloys and other crystals with few anions or none in our tests, it missed measured formation enthalpies by 0.05 eV per atom and volumes by 1.5% on average. Its competing phases and elements may have used any of our builds. Put on one zero, their energies agreed within 0.13 meV per atom in nine of ten, but about one magnetic run in fifty ended in another state."}, "notes": ["A learned potential took the relaxation's first steps, and DFT finished it. No distortion of lower symmetry was looked for, except any that an order of spins or orbitals brings, so the crystal may be unstable against one.", "The values with spin–orbit coupling rest on a further run, with no atom moved. All the others leave it out. In our tests on six compounds, our DFT code and VASP differed by 0.01 eV per atom on average in the coupling's effect on the formation energy.", "The hull is built from a list of measured and predicted phases of these elements, in the same method. Most of those were relaxed by a learned potential and then loosely by DFT, which in a few left the potential's cell as it was.", "In our tests the cohesive energies of 22 transition metals missed by 0.4 eV per atom on average, and a compound carries its elements' errors in proportion.", "The states at the Fermi level are averaged over about 0.1 eV.", "The formation energy is relative to hcp Hf, hcp Re and fcc Rh.", "The relaxed crystal is itself among the listed phases, one from the Materials Project."], "structure": {"cell": {"a": 6.508}, "sites": [["Hf", "8c", 0.25, 0.25, 0.25], ["Re", "4a", 0, 0, 0], ["Rh", "4b", 0.5, 0.5, 0.5]], "relaxed_in": "r²SCAN", "before_relaxation": {"source": "a calculated one from the Materials Project", "space_group": "Fm-3m", "cell": {"a": 6.501}, "sites": [["Hf", "8c", 0.25, 0.25, 0.25], ["Re", "4a", 0, 0, 0], ["Rh", "4b", 0.5, 0.5, 0.5]]}}, "values": {"formation_energy_eV_per_atom": -0.728, "energy_above_hull_meV_per_atom": 25, "cohesive_energy_eV_per_atom": 7.15, "band_gap_eV": 0.0, "states_at_fermi_level_per_eV_per_atom": 0.2, "unenhanced_sommerfeld_coefficient_mJ_per_K2_per_mol_of_atoms": 0.47, "density_g_per_cm3": 15.57, "volume_Å3_per_atom": 17.22, "magnetic_order": "none", "formation_energy_with_spin_orbit_eV_per_atom": -0.717, "band_gap_with_spin_orbit_eV": 0.0, "states_at_fermi_level_with_spin_orbit_per_eV_per_atom": 0.2, "dimensions_of_bonding": 3, "is_polar": false, "nearest_neighbours_Å": {"Hf–Re": 2.82, "Hf–Rh": 2.82}, "neighbours": {"Hf": "4 Rh at 2.82 Å, 4 Re at 2.82 Å and 6 Hf at 3.25 Å", "Re": "8 Hf at 2.82 Å and 6 Rh at 3.25 Å", "Rh": "8 Hf at 2.82 Å and 6 Re at 3.25 Å"}, "lowest_mixture_of_other_formulas": [{"formula": "Hf3Re2Rh", "space_group": "P4/mmm", "share_of_atoms": 0.5, "formation_energy_eV_per_atom": -0.607, "structure_is_from": "Alexandria"}, {"formula": "Hf3ReRh2", "space_group": "P4/mmm", "share_of_atoms": 0.5, "formation_energy_eV_per_atom": -0.802, "structure_is_from": "Alexandria"}], "energy_above_that_mixture_meV_per_atom": -23}, "notes_on_the_results": {"notes": ["The crystal lies 25 meV per atom above another structure of this formula, one from Alexandria in space group P4/mmm. That structure has a formation energy of −0.753 eV per atom and 17.2 Å³ per atom, and is listed with 4 atoms in its primitive cell. On its own mesh of k-points, that structure's gap is zero in r²SCAN.", "No lower state came from starting with parallel spins.", "It has no gap, as the valence and conduction bands overlap, by at least 0.50 eV.", "With spin–orbit coupling it has no gap, as the valence and conduction bands overlap by at least 0.38 eV. Without it there is none, as they overlap by at least 0.50 eV. The two overlaps come from different k-points, so a change in them needn't all be the coupling's."]}, "run_times": {"relaxation_and_ground_state": ["The learned potential PET-MAD, first guess at the structure, which DFT may not use (4 atoms): 10 s on 4 vCPUs (Intel Xeon).", "Our DFT code, r²SCAN single point, 4 runs (4 atoms): from 5 s (8×8×8 k-mesh, light settings) to 10 s (8×8×8 k-mesh, spin-polarised, light settings) on 4 vCPUs (Intel Xeon), summing to 32 s.", "Our DFT code, r²SCAN relaxation, 2 runs (4 atoms, 4 steps): 19 s (8×8×8 k-mesh) and 22 s (15×15×15 k-mesh) on 4 vCPUs (Intel Xeon).", "Our DFT code, r²SCAN single point with band energies, 4 runs (4 atoms, 9×9×9 k-mesh): from 6 s (bands at 21 k-points) to 34 s (bands at 334 k-points) on 4 vCPUs (Intel Xeon), summing to 58 s.", "Our DFT code, r²SCAN single point with density of states (4 atoms, 2,000 k-points): 28 s on 4 vCPUs (Intel Xeon).", "Our DFT code, r²SCAN+SOC single point with density of states (4 atoms, 2,000 k-points): 10 s on 16 vCPUs (Intel Xeon).", "Our DFT code, r²SCAN+SOC single point with band energies (4 atoms, 2,000 k-points, bands at 10 k-points): 55 s on 4 vCPUs (Intel Xeon).", "Together these used 18 vCPU-minutes."]}}